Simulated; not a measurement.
{"material": "amorphous C₅₉H₃₁Si₁₀ at 1.977 g/cm³", "family": "covalent amorphous films", "design": {"base": "C", "second": "H", "second_percent": 31, "third": "Si", "third_percent": 10, "fourth": null, "fourth_percent": 0, "packing": 77}, "nominal_atomic_percent": {"C": 59.0, "H": 31.0, "Si": 10.0}, "method": "One cell of this glass, which learned potentials quenched from the melt and DFT then relaxed. One cell's values scatter about the glass's. Springs hindered gas molecules from forming while it was hot, and where there is Si they also hinder any O from bonding to C or H. The density is an input. So fast a quench leaves far more dangling bonds than a real film has, and the composition may really crystallise or unmix. VASP then calculated the cells in r²SCAN+rVV10 at one k-point, without spin. A cell counts as relaxed if no force is over 0.15 eV/Å. A learned potential proposes how the ions follow a strain or a field, and directions in which it slides are pinned. That can leave one cell's modulus a fifth too high. The moduli are Voigt's averages, an upper bound. Neighbours are counted within 0.4 Å of the sum of their covalent radii but not across four-membered rings, and their means are over the atoms other than hydrogen. The mean bond length averages each kind of bond's median, and leaves out bonds to hydrogen. The formation energy is from the elements' crystals and molecules, whose runs had their own cutoff and k-meshes, with no correction. The electrons' responses are plain r²SCAN's. The spectrum is of independent electrons on a finer mesh, with the empty bands raised by HSE06's shift. The index is at 633 nm, from ε∞ in a finite field, with that spectrum's dispersion. A defect's absorption can pull a cell's index below √ε∞.", "check_against_measurements": {"summary": "Against measurements on deposited films, at their measured densities, this method's mean error, and its root-mean-square error in a change, were: Young's modulus 15% high and 31% (9 cases, and 4 with no value); index 31% high and 76% (10 cases, and 7 with no value); dielectric constant κ 4% low and 23% (13 cases, and 1 with no value). Over amorphous materials of all sorts, they were 1% high and 2% for 50 bond lengths, and 1% high and 13% for 53 coordination numbers. The index did no better than predicting no change. No formation energy or thermal conductivity was compared.", "properties": {"Young's modulus": {"bar": "missed, with an error in a change of 31%, against a bar of 22% and 143% for predicting no change", "least_change_taken_as_resolved": "37%"}, "dielectric constant κ": {"bar": "missed, with an error in a change of 23%, against a bar of 15% and 40% for predicting no change", "least_change_taken_as_resolved": "27%"}, "mean bond length": {"bar": "missed, with an error in a change of 2.7% among films, against a bar of 2% and 22% for predicting no change", "least_change_taken_as_resolved": "4%"}, "mean coordination number": {"bar": "missed, with an error in a change of 13% (15% among films), against a bar of 10% and 69% for predicting no change", "least_change_taken_as_resolved": "17%"}}, "failed": {"refractive index": "an error in a change of 76%, against a bar of 3.5% and 18% for predicting no change"}}, "atoms_in_the_cell": {"C": 76, "H": 40, "Si": 13}, "density_g_per_cm3": 1.977, "youngs_modulus_gpa": 93.509, "mean_coordination": 3.371, "mean_bond_length_angstrom": 1.584, "formation_energy_ev_per_atom": 0.207, "pressure_gpa": 5.546, "bulk_modulus_gpa": 69.069, "shear_modulus_gpa": 36.689, "hse06_gap_between_levels_at_gamma_ev": 0.814, "failures": ["It gave no response to a field. Its ε∞ was very uneven or far too large, as a level in the gap can make it, and is left out."], "structure_from_the_learned_potential": {"cubic_cell_side_angstrom": 10.345, "positions_angstrom": {"C": [[1.099, 6.58, 2.795], [6.83, 7.805, 0.775], [3.766, 1.895, 7.296], [7.683, 7.868, 3.453], [1.235, 7.004, 4.134], [8.689, 1.025, 2.216], [1.441, 3.381, 8.925], [0.46, 1.642, 0.102], [10.33, 5.307, 1.068], [6.443, 2.541, 9.046], [4.147, 10.123, 1.519], [1.686, 7.392, 1.811], [5.554, 3.222, 2.03], [7.85, 3.266, 6.811], [0.416, 6.209, 0.139], [5.07, 5.904, 8.456], [5.679, 6.148, 7.225], [8.477, 2.939, 4.428], [7.362, 6.522, 1.397], [2.56, 9.211, 10.271], [5.548, 2.132, 10.134], [2.101, 2.881, 1.456], [6.224, 1.973, 2.461], [0.722, 3.92, 7.698], [7.471, 1.796, 1.913], [2.015, 8.582, 5.791], [7.665, 8.937, 1.305], [7.069, 4.234, 7.482], [4.602, 10.257, 2.806], [6.3, 3.853, 8.586], [3.194, 9.17, 1.182], [4.368, 5.294, 2.31], [4.622, 9.708, 5.204], [3.062, 8.528, 3.534], [7.061, 7.841, 9.618], [8.581, 0.893, 6.426], [0.311, 6.518, 5.068], [4.949, 7.173, 6.481], [3.501, 2.891, 6.198], [1.544, 8.359, 9.913], [3.857, 7.705, 7.405], [1.217, 7.311, 0.48], [4.843, 4.481, 0.12], [8.391, 3.708, 5.559], [2.145, 8.01, 4.525], [8.282, 8.688, 9.437], [5.123, 4.265, 2.864], [7.255, 1.619, 8.429], [0.862, 2.396, 1.298], [4.059, 6.931, 8.691], [0.936, 1.999, 9.232], [5.343, 4.754, 9.154], [4.117, 9.411, 3.836], [8.517, 9.415, 0.23], [5.293, 3.284, 0.685], [9.83, 5.442, 4.694], [0.24, 5.516, 2.437], [8.744, 5.093, 5.508], [4.225, 5.419, 0.952], [6.844, 5.509, 6.892], [3.018, 0.645, 7.426], [5.21, 1.208, 3.266], [5.437, 4.381, 4.301], [4.834, 2.204, 6.261], [7.835, 9.086, 2.674], [9.125, 8.549, 8.263], [7.473, 6.669, 2.855], [7.917, 6.094, 6.099], [7.939, 1.934, 7.255], [8.485, 10.299, 3.278], [9.037, 3.658, 3.223], [1.014, 8.159, 6.671], [2.897, 6.62, 7.806], [9.895, 4.824, 3.461], [2.668, 8.337, 2.187], [0.176, 7.108, 6.326]], "H": [[4.329, 1.868, 3.286], [6.208, 8.278, 9.09], [4.569, 6.801, 5.52], [4.411, 0.494, 0.768], [1.268, 4.04, 9.767], [3.882, 7.401, 9.638], [5.574, 2.883, 6.646], [3.704, 6.269, 0.559], [0.106, 6.068, 9.45], [2.773, 2.631, 5.428], [9.465, 9.976, 3.661], [2.412, 3.36, 2.378], [1.928, 6.835, 8.201], [9.709, 4.478, 0.755], [5.965, 1.274, 0.295], [2.945, 5.698, 7.239], [0.942, 3.34, 6.802], [3.484, 3.936, 6.481], [0.391, 9.878, 1.713], [3.962, 2.426, 8.218], [7.288, 0.609, 8.814], [5.781, 7.928, 1.055], [2.515, 3.395, 8.741], [6.77, 5.651, 1.119], [7.659, 2.553, 1.153], [6.089, 9.457, 7.336], [2.841, 2.83, 0.669], [4.598, 1.803, 9.695], [2.255, 0.761, 3.858], [6.083, 3.592, 4.658], [8.302, 3.838, 2.437], [7.206, 6.847, 9.19], [4.532, 4.4, 4.899], [9.99, 3.897, 7.855], [8.363, 6.361, 0.981], [1.001, 4.949, 7.493], [2.896, 9.987, 9.592], [3.966, 6.055, 2.967], [7.44, 5.773, 3.451], [5.94, 5.327, 4.488]], "Si": [[8.92, 9.404, 6.579], [9.773, 0.254, 0.85], [1.133, 1.577, 4.359], [5.542, 0.99, 5.074], [9.218, 6.704, 7.577], [7.855, 7.845, 5.287], [3.391, 9.456, 6.613], [0.622, 8.898, 8.364], [0.083, 0.744, 6.101], [5.912, 8.69, 6.064], [10.09, 2.218, 2.739], [7.841, 1.134, 4.736], [1.306, 0.689, 7.998]]}}, "structure_relaxed_by_dft": {"cubic_cell_side_angstrom": 10.345, "positions_angstrom": {"C": [[1.113, 6.598, 2.815], [6.788, 7.781, 0.736], [3.714, 1.97, 7.267], [7.658, 7.823, 3.42], [1.249, 7.039, 4.147], [8.714, 0.991, 2.223], [1.589, 3.406, 9.208], [0.591, 1.578, 0.274], [0.008, 5.292, 1.106], [6.415, 2.501, 8.981], [4.225, 10.065, 1.473], [1.679, 7.419, 1.814], [5.577, 3.233, 1.968], [7.853, 3.256, 6.797], [0.364, 6.237, 0.179], [4.946, 5.813, 8.319], [5.635, 6.114, 7.129], [8.499, 2.942, 4.426], [7.279, 6.482, 1.346], [2.587, 9.189, 10.245], [5.534, 2.097, 10.082], [2.22, 2.751, 1.726], [6.27, 2.0, 2.418], [0.759, 4.076, 8.12], [7.53, 1.821, 1.9], [1.928, 8.764, 5.717], [7.622, 8.927, 1.273], [7.044, 4.217, 7.447], [4.669, 10.234, 2.763], [6.244, 3.814, 8.519], [3.239, 9.134, 1.154], [4.302, 5.253, 2.251], [4.648, 9.749, 5.195], [3.098, 8.546, 3.528], [7.009, 7.833, 9.571], [8.662, 0.893, 6.356], [0.363, 6.53, 5.103], [4.961, 7.199, 6.393], [3.349, 2.918, 6.147], [1.534, 8.371, 9.897], [3.819, 7.715, 7.274], [1.185, 7.338, 0.489], [4.775, 4.44, 0.05], [8.408, 3.714, 5.549], [2.137, 8.091, 4.522], [8.21, 8.722, 9.389], [5.118, 4.271, 2.802], [7.257, 1.588, 8.386], [0.988, 2.266, 1.505], [3.925, 6.85, 8.533], [1.074, 2.007, 9.429], [5.237, 4.692, 9.051], [4.164, 9.42, 3.816], [8.447, 9.443, 0.187], [5.272, 3.264, 0.626], [9.922, 5.411, 4.751], [0.297, 5.491, 2.472], [8.762, 5.104, 5.486], [4.153, 5.371, 0.885], [6.824, 5.498, 6.846], [3.022, 0.676, 7.487], [5.237, 1.22, 3.201], [5.463, 4.42, 4.235], [4.725, 2.291, 6.191], [7.763, 9.069, 2.641], [9.099, 8.556, 8.244], [7.503, 6.625, 2.806], [7.95, 6.101, 6.115], [7.952, 1.913, 7.219], [8.399, 10.275, 3.272], [9.184, 3.589, 3.278], [0.811, 8.427, 6.569], [2.801, 6.648, 7.578], [10.0, 4.769, 3.517], [2.69, 8.345, 2.181], [0.149, 7.194, 6.321]], "H": [[4.332, 1.845, 3.129], [6.136, 8.228, 9.038], [4.618, 6.841, 5.407], [4.521, 0.402, 0.7], [1.526, 3.992, 10.124], [3.716, 7.267, 9.5], [5.452, 3.004, 6.543], [3.627, 6.223, 0.493], [10.344, 6.121, 9.505], [2.638, 2.582, 5.405], [9.355, 9.913, 3.707], [2.488, 3.198, 2.68], [1.835, 6.932, 7.95], [9.766, 4.436, 0.786], [5.991, 1.267, 0.262], [2.799, 5.751, 6.967], [0.919, 3.64, 7.128], [3.305, 3.979, 6.382], [0.296, 9.656, 1.712], [3.957, 2.528, 8.163], [7.302, 0.581, 8.784], [5.738, 7.928, 1.019], [2.64, 3.432, 8.914], [6.583, 5.67, 1.129], [7.762, 2.598, 1.165], [6.139, 9.466, 7.317], [2.998, 2.716, 0.973], [4.577, 1.741, 9.667], [2.459, 0.964, 4.123], [6.123, 3.637, 4.59], [8.557, 3.698, 2.391], [7.207, 6.835, 9.154], [4.569, 4.438, 4.856], [10.034, 4.004, 8.346], [8.233, 6.187, 0.882], [1.024, 5.126, 8.046], [2.939, 9.957, 9.557], [3.877, 6.008, 2.908], [7.617, 5.71, 3.372], [5.968, 5.375, 4.394]], "Si": [[9.135, 9.427, 6.52], [9.788, 0.181, 0.862], [1.009, 0.709, 4.322], [5.479, 1.076, 5.049], [9.222, 6.748, 7.567], [7.897, 7.884, 5.257], [3.367, 9.523, 6.59], [0.583, 9.012, 8.385], [0.139, 1.44, 6.192], [5.934, 8.719, 6.04], [10.161, 2.032, 2.882], [7.8, 1.129, 4.719], [1.303, 0.84, 8.039]]}}, "run_times": ["melt and quenches on learned NEPs in LAMMPS, and an anneal on PET-MAD-S 1.6, 6 runs (129 to 130 atoms): 7,954 to 9,348 s each on 4 vCPUs (AMD EPYC).", "r²SCAN+rVV10 relaxation in VASP, 6 runs (129 to 130 atoms): 417 to 1,391 s each on 16 vCPUs (AMD EPYC, Intel Xeon).", "r²SCAN response to a field in VASP, with no result, 3 runs: 78 to 101 s each on 16 vCPUs (AMD EPYC).", "r²SCAN+rVV10 elastic constants in VASP, 6 runs (129 to 130 atoms): 943 to 1,342 s each on 16 vCPUs (AMD EPYC).", "HSE06 levels in VASP, 4 runs (129 atoms): 108 to 749 s each on 16 vCPUs (AMD EPYC, Intel Xeon).", "r²SCAN optical spectrum in VASP, 4 runs (129 atoms): 333 to 963 s each on 16 vCPUs (AMD EPYC, Intel Xeon).", "r²SCAN response to a field in VASP (129 atoms): 1,403 s on 16 vCPUs (AMD EPYC).", "r²SCAN+rVV10 force constants in VASP (129 atoms): 794 s on 16 vCPUs (Intel Xeon)."]}